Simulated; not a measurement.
{"formula": "WCrNiIr", "space_group": "Pmmm", "property": "orbital make-up of the electronic states", "method": {"name": "r²SCAN, with Löwdin's projections of the states", "program": "our DFT code", "known_error": "In our tests on 61 crystals, our DFT code and VASP agreed within 0.05 eV on a centre and 1 point on a share nine times in ten, but another choice of orbitals often changes a share by 10 to 60% of itself, and typically moves a centre by 0.1 eV, or by 0.3 for an early metal's d and 0.7 for a metal's p."}, "notes": ["Our DFT code projects the states on free atoms' orbitals, made orthogonal by Löwdin's method, and our own script averages over energy, so counts and shares are approximate.", "A shell's centre is the mean energy of the middle 80% of its filled states, over all its element's atoms, and its marks are the means around their 10% and 90% points. Its count includes its share of the bonds, so a formally empty shell has one too.", "Energies are from the Fermi level, and states are counted down to −12 eV, or −17 for W 5d and Cr 3d. A shell may have gaps between its marks, so its centre is a mean and needn't be a level. Weight in a distant band can pull a mark far out, and the centre too.", "Densities of states are of both spins, and are converged to about 5%, except beside narrow peaks and in dips. Those at the Fermi level are averaged over about 0.1 eV, so beside a steep edge they take in its tail.", "The rest of the states lies in shells that aren't named, such as most elements' outer s, or in no orbital, as between the atoms. Most metals' empty p shells aren't projected on, so their neighbours' counts and shares take in part of that weight.", "These states are calculated without spin–orbit coupling, which would split Ir 5d and W 5d.", "The remaining notes are on the crystal's structure and ground state.", "r²SCAN puts the magnetic metals Cr, Fe and Co too low in energy beside many of their compounds, so one that has been made can seem unstable, most of all where that element is among its competing phases.", "r²SCAN can give a metal moments that are too large, or that the real one lacks, and can choose the wrong order."], "values": {"filled_shells": {"W 5d": {"electrons_per_atom": 4.9, "centre_eV": -3.39, "lower_mark_eV": -5.9, "upper_mark_eV": -0.9}, "Cr 3d": {"electrons_per_atom": 5.1, "centre_eV": -2.21, "lower_mark_eV": -5.1, "upper_mark_eV": -0.5}, "Ni 3d": {"electrons_per_atom": 8.7, "centre_eV": -2.45, "lower_mark_eV": -4.5, "upper_mark_eV": -1.2}, "Ir 5d": {"electrons_per_atom": 7.9, "centre_eV": -3.89, "lower_mark_eV": -5.9, "upper_mark_eV": -1.3}}, "states_at_the_fermi_level_per_eV_per_atom": 0.45, "mean_states_per_eV_per_atom_in_ranges_from_the_fermi_level": {"−1.5 to 0 eV": 0.99, "−0.3 to 0 eV": 0.49, "0 to 0.3 eV": 0.54, "0 to 1.5 eV": 0.8}, "shares_at_the_fermi_level_percent": {"Cr 3d": 35, "W 5d": 22, "Ir 5d": 18, "Ni 3d": 17, "the rest": 8}, "states_at_the_fermi_level_per_eV_per_atom_of_its_element": {"W 5d": 0.4, "Cr 3d": 0.62, "Ni 3d": 0.3, "Ir 5d": 0.33}}, "structure": {"cell": {"a": 3.696, "b": 3.699, "c": 3.834}, "sites": [["W", "1a", 0, 0, 0], ["Cr", "1f", 0.5, 0.5, 0], ["Ni", "1d", 0.5, 0, 0.5], ["Ir", "1g", 0, 0.5, 0.5]], "relaxed_in": "r²SCAN", "starting_structure": "a calculated one from the Alexandria database"}, "ground_state": {"method": "r²SCAN", "program": "our DFT code", "energy_above_hull_meV_per_atom": 101, "magnetic_order": "ferromagnetic"}, "notes_on_the_results": {"notes": ["Within 1.5 eV of the Fermi level the density of states, per eV and atom and averaged over about 0.1 eV, is highest (1.66) at the lower end of that range. Within 1.5 eV of the Fermi level it is lowest (0.45) at the Fermi level."]}, "run_times": {"this_property": ["Our DFT code, r²SCAN single point with density of states (4 atoms, 900 k-points, 5,508-point k-mesh for the density of states, spin-polarised): 33 s on 16 vCPUs (AMD EPYC)."]}}